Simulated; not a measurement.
{"formula": "Ba4Zr3O10", "space_group": "I4/mmm", "property": "point defect", "of": {"defect": "interstitial Zr"}, "method": {"name": "DD-RSH-CAM supercell at one k-point, with the atoms held where r²SCAN left them after a search in PBEsol, and corrected for its size", "program": "VASP 6.6.1, with our DFT code for the band gap and the permittivities, and pydefect 0.10.1 for the correction", "known_error": "This sort of defect wasn't checked systematically, but donors' levels deeper than 0.1 eV were 0.4 eV from measured ones on average, and anion vacancies' 0.2 eV."}, "notes": ["Charges from +4 to −2 were calculated, in a supercell of 85 atoms whose images lie 9.4 Å apart. There, at one mean-value k-point, away from Γ, VASP relaxed 23 defect structures with PBEsol, and then, with r²SCAN, the best at each charge that the defect held. A relaxation stops, often at its first step in the second functional, once it is predicted to gain under 4 meV more in the first or 8 meV in the second, and that gain is counted. One that runs out of steps may have up to 50 meV left. The size correction (after Kumagai and Oba) uses a static permittivity of 28 to 47 by axis.", "Where Zr has a partly filled d or f shell, its levels are less sure, since its structures and spins come from semilocal functionals, and a hybrid too can misplace such a shell.", "Each charge's spin was chosen at a k-point that splits degenerate levels, and in PBEsol unless another came close there, so a higher one may be the true one. Only its likeliest places were calculated, so a lower one may have been missed. Only the nearest neighbours are listed, so longer bonds may be left out.", "The remaining notes are on the crystal's structure and ground state.", "The gap in r²SCAN is typically 20 to 30% too narrow, by our tests."], "caution": "Some of these results are doubtful; see the notes after them.", "structure": {"cell": {"a": 4.204, "c": 30.258}, "sites": [["Ba", "4e", 0, 0, 0.2963], ["Ba", "4e", 0, 0, 0.4311], ["Zr", "2a", 0, 0, 0], ["Zr", "4e", 0, 0, 0.1399], ["O", "4c", 0, 0.5, 0], ["O", "4e", 0, 0, 0.0695], ["O", "4e", 0, 0, 0.2089], ["O", "8g", 0, 0.5, 0.139]], "relaxed_in": "r²SCAN", "starting_structure": "a calculated one from the Alexandria database"}, "values": {"host_band_gap_eV": 5.9, "stable_charges": [4, 0, -1], "further_charges_may_be_stable": true, "transition_levels": [{"charges": "+4/0", "above_valence_band_eV": 5.24, "below_conduction_band_eV": 0.67}, {"charges": "0/-1", "above_valence_band_eV": 5.26, "below_conduction_band_eV": 0.64}]}, "ground_state": {"method": "r²SCAN", "program": "our DFT code", "energy_above_hull_meV_per_atom": 0, "magnetic_order": "none"}, "notes_on_the_results": {"notes": ["VASP then ran DD-RSH-CAM on eight of the defect's structures and on the perfect cell, with the atoms held. Those are the states that were stable in r²SCAN or might become so, with any other spin that lay lowest in PBEsol but that neither of the two could hold, and the hybrid hasn't tested any other charge. The valence-band top is the perfect cell's highest level, moved by r²SCAN's step from its k-point to the true top, and the gap of 5.9 eV is DD-RSH-CAM's by our DFT code. DD-RSH-CAM's share of exact exchange falls from 100% at short range to 23% at long range, which is the inverse of the crystal's electronic permittivity, and is half way between at 0.3 Å. Where a band edge is made of d levels whose shell isn't full, DD-RSH-CAM's gap can be far too wide: by 1 to 3 eV in the monoxides from MnO to NiO (Liu et al., 2020, J. Phys.: Condens. Matter 32, 015502). In our tests it is 0.7 eV too wide in TiO₂, whose shell is empty, and in LiCoO₂, whose cobalt has no moment, it is 6.5 eV where HSE06 gives 4.2.", "As the Fermi level rises through the gap, the defect's charge goes from +4 to 0, then −1. (+4/0) lies 5.24 eV above the valence-band top and 0.67 eV below the conduction-band bottom. It takes more than one electron at once (negative U), and there the charge +3 lies 0.08 eV higher, +2 lies 0.34 eV higher and +1 lies 0.08 eV higher. (0/−1) lies 5.26 eV above the valence-band top and 0.64 eV below the conduction-band bottom.", "Counting from the valence-band top, the study from r²SCAN's energies, in HSE06's gap of 4.7 eV, has (+4/+3) at 4.14 eV; (+3/−1) unsettled at 4.46 eV. That puts (+4/+3) 0.54 eV below HSE06's conduction-band bottom. That study's energy at a charge of +3 isn't plain r²SCAN's, whose self-interaction tends to spread a carrier. The trapped electron's energy is taken from its orbital, as calculated in the same structure without that carrier. Not all of that study's levels are settled.", "At a charge of +4, it has 4 O at 1.98 Å. At a charge of 0, with two unpaired electrons and 66% of the atoms' spin on one Zr, it has 4 O at 2.19 to 2.30 Å, and 2 Ba atoms have moved 0.7 Å away from it. At a charge of −1, with three unpaired electrons and 62% of the atoms' spin on one Zr, it has 4 O at 2.29 Å and 1 Ba at 2.78 Å.", "At a charge of +4, DD-RSH-CAM leaves a force of 0.8 eV/Å, net of any in the perfect cell, on an atom, so that state might gain up to some tenths of an eV by relaxing. With self-interaction taken out, the study in r²SCAN traps an electron 0.54 eV from the conduction-band bottom, at a charge of +3. Methods can differ by half an eV or more on such a carrier, even on one structure."]}, "run_times": {"this_property": ["Our DFT code, r²SCAN DFPT permittivity and Born charges with their ground state (17 atoms, 49 k-points, further k-points of its own for the field's response): 11 s on 16 vCPUs (AMD EPYC).", "Our DFT code, RPA@r²SCAN dielectric matrix at one q-point with its ground state (17 atoms, 9 k-points, 1,116 empty bands, 150 eV screening cutoff): 40 s on 16 vCPUs (Intel Xeon).", "Our DFT code, DD-RSH-CAM single point (17 atoms, 25 k-points): 32 s on 16 vCPUs (Intel Xeon).", "Our DFT code, DD-RSH-CAM's screened stand-in single point with band energies (17 atoms, 25 k-points, bands at 3 k-points): 1.7 min on 16 vCPUs (Intel Xeon).", "Our DFT code, r²SCAN single point (17 atoms, 49 k-points): 16 s on 4 vCPUs (Intel Xeon Platinum 8124M).", "Our DFT code, HSE06 single point with band energies (17 atoms, 25 k-points, bands at 3 k-points): 31 s on 16 vCPUs (AMD EPYC).", "Our DFT code, r²SCAN single point with band energies (17 atoms, 81 k-points, bands at 4 k-points): 5 s on 16 vCPUs (AMD EPYC).", "Our DFT code, r²SCAN DFPT Γ-point phonons, permittivity and Born charges with their ground state (17 atoms, 49 k-points, further k-points of its own for the field's response): 30 s on 16 vCPUs (AMD EPYC).", "pydefect, finite-size charge corrections, 36 runs: 2 to 7 s each on 4 vCPUs, summing to 1.7 min.", "Its runs, timed or not, include those on the perfect crystal, and the semilocal search for the defect's structures."]}}